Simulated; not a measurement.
{"formula": "Sb2AsS2", "space_group": "C2/m", "property": "point defect", "of": {"defect": "Se on S's site", "site": ["S", "4i", 0.2037, 0, 0.7369]}, "method": {"name": "HSE06 supercell at one k-point, with the atoms held where r²SCAN+rVV10 left them after a search in PBEsol, and corrected for its size", "program": "VASP 6.6.1, with our DFT code for the band gap and the permittivities, and pydefect 0.10.1 for the correction", "known_error": "This sort of defect wasn't checked systematically, but donors' levels deeper than 0.1 eV were 0.3 eV from measured ones on average, and anion vacancies' 0.5 eV."}, "notes": ["Charges from +2 to −2 were calculated, in a supercell of 50 atoms whose images lie 10.9 Å apart. There, at one mean-value k-point, away from Γ, VASP relaxed 16 defect structures with PBEsol, and then, with r²SCAN+rVV10, the best at each charge that the defect held. A relaxation stops, often at its first step in the second functional, once it is predicted to gain under 4 meV more in the first or 8 meV in the second, and that gain is counted. One that runs out of steps may have up to 50 meV left. The size correction (after Kumagai and Oba) uses a static permittivity of 15 to over 200 by axis. Of two sites it is on the one that is lowest at a charge of 0, by 0.06 eV in PBEsol. Its other charges were started only there, and on another site its levels may differ.", "An electron that might trap itself beside it wasn't sought. Only the nearest neighbours are listed, so longer bonds may be left out."], "caution": "The crystal's structure or ground state is in some doubt; see the notes after the results.", "values": {"host_band_gap_eV": 0.64, "stable_charges": [0], "transition_levels": []}, "structure": {"cell": {"a": 10.886, "b": 3.95, "c": 12.747, "beta": 116.44}, "sites": [["Sb", "4i", 0.0499, 0, 0.3301], ["Sb", "4i", 0.1909, 0, 0.1011], ["As", "4i", 0.3949, 0, 0.5117], ["S", "4i", 0.2037, 0, 0.7369], ["S", "4i", 0.3996, 0, 0.0747]], "relaxed_in": "r²SCAN+rVV10", "starting_structure": "a measured one from the Crystallography Open Database"}, "ground_state": {"method": "r²SCAN+rVV10", "program": "our DFT code", "energy_above_hull_meV_per_atom": 0, "magnetic_order": "none"}, "notes_on_the_results": {"notes": ["VASP then ran HSE06 on one of the defect's structures and on the perfect cell, with the atoms held. Those are the states that were stable in r²SCAN or might become so, and the hybrid hasn't tested any other charge. The valence-band top is the perfect cell's highest level, moved by r²SCAN's step from its k-point to the true top, and the gap of 0.6 eV is HSE06's by our DFT code. These values leave out spin–orbit coupling, which narrows the ground state's gap by 0.03 eV.", "The defect is neutral at every Fermi level, with no level found in the gap. No positive state was found to be stable in the gap. No negative state was found to be stable in the gap.", "Counting from the valence-band top, the study from r²SCAN+rVV10's energies, in the same gap, has no level in the gap.", "At a charge of 0, it has 3 Sb at 2.64 to 2.81 Å, where S had 3 Sb at 2.50 to 2.71 Å.", "The remaining notes are on the crystal's structure and ground state.", "In r²SCAN+rVV10, a gap as narrow as this crystal's is often half the real one, or less."]}, "run_times": {"this_property": ["Our DFT code, r²SCAN single point, 2 runs (10 atoms): 4 s (36 k-points) and 11 s (180 k-points) on 4 vCPUs (AMD EPYC).", "Our DFT code, r²SCAN single point with band energies (10 atoms, 120 k-points, bands at 169 k-points): 8 s on 16 vCPUs (AMD EPYC).", "Our DFT code, r²SCAN single point with band energies, 4 runs (10 atoms): from 10 s (120 k-points, bands at 10 k-points) to 22 s (108 k-points, bands at 4 k-points) on 4 vCPUs, summing to 54 s.", "Our DFT code, HSE06 single point with band energies (10 atoms, 100 k-points, bands at 3 k-points): 41 min on 16 vCPUs (AMD EPYC).", "Our DFT code, r²SCAN DFPT Γ-point phonons, permittivity and Born charges with their ground state (10 atoms, 180 k-points, 288-point k-mesh for the field's response in a reduced basis): 28 min on 16 vCPUs (AMD EPYC).", "Our DFT code, r²SCAN DFPT Γ-point phonons with their ground state (10 atoms, 735 k-points): 35 min on 16 vCPUs (AMD EPYC).", "pydefect, finite-size charge corrections, 14 runs: 2 to 3 s each on 4 vCPUs (Intel Xeon), summing to 30 s.", "Its runs, timed or not, include those on the perfect crystal, and the semilocal search for the defect's structures."]}}